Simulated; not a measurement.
{"formula": "ZnInGaO4", "space_group": "Cmcm", "property": "point defect", "of": {"defect": "O vacancy", "site": ["O", "8g", 0.2389, 0.5086, 0.25]}, "method": {"name": "r²SCAN supercell at one k-point, searched from several starting structures in PBEsol, corrected for its size, and set against HSE06's band edges", "program": "VASP 6.6.1, with our DFT code for the band edges and the permittivity, and pydefect 0.10.1 for the correction", "known_error": "Seven anion vacancies' levels were 0.6 eV from measured ones on average; formation energies were 0.5 eV off for Schottky and Frenkel pairs, nearly all in halides, and a like calculation of neutral oxygen vacancies was 0.8 eV off."}, "notes": ["The remaining notes are on the crystal's structure and ground state.", "The gap of an oxide of Zn, Cd, In or tetravalent Sn in r²SCAN is often half the real one."], "caution": "Some of these results are doubtful; see the notes after them.", "values": {"host_band_gap_eV": 2.74, "stable_charges": null, "transition_levels": [{"charges": "+2/+1", "above_valence_band_eV": null, "below_conduction_band_eV": null}], "formation_energy_with_fermi_level_at_valence_band_top_eV": {"+2": -2.52, "+1": null}, "formation_energy_with_fermi_level_in_mid_gap_eV": 0.22, "growth_for_these_energies": {"favours_the_defect": "most", "chemical_potentials_from_elements_at_0_K_eV": {"O": -3.07}, "in_equilibrium_with": ["the phases into which the crystal would decompose, in its place", "solid ZnO from the Materials Project", "solid ZnGa₂O₄ from the Materials Project", "solid InO from Alexandria"]}, "opposite_growth": {"chemical_potentials_from_elements_at_0_K_eV": {"O": -1.1}, "in_equilibrium_with": ["the phases into which the crystal would decompose, in its place", "O₂ gas at 1000 K and 1 bar"], "adds_to_formation_energy_eV": 1.97}}, "structure": {"cell": {"a": 5.797, "b": 8.96, "c": 6.419}, "sites": [["Zn", "4c", 0, 0.3383, 0.25], ["In", "4a", 0, 0, 0], ["Ga", "4c", 0, 0.6536, 0.25], ["O", "8f", 0, 0.2367, 0.5119], ["O", "8g", 0.2389, 0.5086, 0.25]], "relaxed_in": "r²SCAN", "starting_structure": "a calculated one from the Alexandria database"}, "ground_state": {"method": "r²SCAN", "program": "our DFT code", "energy_above_hull_meV_per_atom": 62, "magnetic_order": "none"}, "notes_on_the_results": {"notes": ["Charges from +2 to 0 were calculated, in a supercell of 84 atoms whose images lie 9.8 Å apart. There, at one mean-value k-point, away from Γ, VASP relaxed eight defect structures with PBEsol, and then, with r²SCAN, the best at each charge that the defect held. A relaxation stops, often at its first step in the second functional, once it is predicted to gain under 4 meV more in the first or 8 meV in the second, and that gain is counted. One that runs out of steps may have up to 50 meV left. The size correction (after Kumagai and Oba) uses a static permittivity of 9 to 23 by axis. Of two sites it is on the one that is lowest at a charge of +2, by 0.45 eV in PBEsol. Its other charges were started only there, and on another site its levels may differ.", "Aligned by the mean electrostatic potential, HSE06's valence-band top lies 0.87 eV below r²SCAN's, and its conduction-band bottom 0.28 eV above r²SCAN's, whose gap is 1.59 eV with the supercell's settings. Unless it is said below, a deep level stays put while those edges move, so its depth changes by that edge's shift.", "The level (+2/+1) isn't settled: at a charge of +1, the search for a trapped electron found only one that has at most a quarter of its orbital on any one atom, and whose depth this method can't give. Such a carrier can still be a small polaron that one atom shares with its neighbours. By r²SCAN or r²SCAN+rVV10, with the self-interaction taken out, most that we examined had over two thirds of their orbital on seven atoms. Whatever that state's energy, the charges +2 and 0 cross 2.33 eV above the valence-band top and 0.41 eV below the conduction-band bottom.", "At a charge of +2, one Ga atom nearby moves 1.3 Å away from the site, and then has 5 O at 1.85 to 2.26 Å. At a charge of 0, one Ga atom nearby moves 1.3 Å away from the site, and then has 5 O at 1.87 to 2.22 Å.", "These energies put the crystal 62 meV per atom above its competing phases of other formulas, so it is taken as level with them, which narrows the chemical potentials' range or fixes them.", "No run was made at a negative charge, since the search stops where PBEsol shows no level of the defect's own for more electrons, so such a state isn't ruled out.", "These further numbers aren't settled. A state at a charge of +1 isn't counted, since a carrier might trap itself more deeply. If it is counted, then by r²SCAN's own states, at +2, +1 and 0, the metastable (+2/+1) lies 0.32 eV below the conduction-band bottom. At a charge of +1 the search for a trapped electron found one that is bound by 0.54 eV, but only 16% of it lies on its leading atom. The distortion that traps the electron costs 0.90 eV, so that its light would peak at 1.30 eV.", "A separate search, for the crystal's neutral vacancies, which our DFT code relaxed from a learned potential's guesses, found this defect lower, with a formation energy at the valence-band top of 1.10 eV at a charge of 0, though perhaps on another site. So a stable charge or a level may be missing or wrong here. Whether a charge more negative than +1 is stable isn't known, since that turns on an energy that this method can't give.", "These numbers aren't settled, and are only for information. The charges that came out stable are +2 and 0. With the Fermi level at the valence-band top, the formation energy came out at 0.14 eV or less at a charge of +1 and 2.13 eV at 0. A bound isn't a run's energy, but that of the next charge with a weakly bound carrier added. Counted from the valence-band top, the runs put the level (+2/0) at 2.33 eV.", "O₂ is taken as no richer than at 1000 K and 1 bar, and all else is at 0 K. With the Fermi level less than 1.26 eV above the valence-band top its energy is below zero, so it would form until it had pushed the Fermi level back. No growth is in equilibrium with so unstable a crystal. Its own atoms' chemical potentials are on average 0.06 eV higher than those that are used, and one element's may be several times that, which would shift the formation energies, but not the levels.", "Only the nearest neighbours are listed, so longer bonds may be left out. HSE06 often makes so wide a gap too narrow, by a few tenths of an eV or, in the widest, by over 2 eV, so levels may lie further from one edge or both than is given, and one just inside the true gap may be missed. The edges' error also passes into the formation energies of charged states, and of those with a shallow or localised carrier.", "The remaining notes are on the crystal's structure and ground state.", "Another structure of this formula, one from the Materials Project in space group R3m, lies 40 meV per atom below the crystal."]}, "run_times": {"this_property": ["Our DFT code, r²SCAN single point (14 atoms, 60 k-points): 9 s on 4 vCPUs (AMD EPYC).", "Our DFT code, HSE06 single point (14 atoms, 64 k-points): 37 s on 16 vCPUs (AMD EPYC).", "Our DFT code, r²SCAN single point with band energies (14 atoms, 180 k-points, bands at 4 k-points): 11 s on 4 vCPUs (AMD EPYC).", "Our DFT code, r²SCAN DFPT Γ-point phonons, permittivity and Born charges with their ground state (14 atoms, 96 k-points, further k-points of its own for the field's response): 45 s on 16 vCPUs (AMD EPYC).", "pydefect, finite-size charge corrections, 10 runs: 2 to 6 s each on 4 vCPUs (AMD EPYC), summing to 30 s.", "Its runs, timed or not, include those on the perfect crystal, and any on an element, but not those behind its hull of competing phases."]}}